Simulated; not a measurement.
{"formula": "Ba3Fe2Ge4O14", "space_group": "C2", "property": "band gap and magnetic moments under pressure", "method": {"name": "r²SCAN+U (U = 2.5 eV on Fe), from cells of slightly less and more volume with the shape and atoms relaxed, at 0 K", "program": "dft", "known_error": "In our tests of r²SCAN on nine mostly stiff crystals without moments, the gap's dE/d ln V was on average 1.0 eV from the measured one and its dE/dP 7 meV per GPa, though a soft crystal's error per GPa can be many times that, and those tests say nothing of a magnet's slopes."}, "notes": ["The remaining notes are on the crystal's structure and ground state.", "In our tests on oxides, the gap in r²SCAN with a U missed measured ones by 0.5 eV on average, and was about as often too wide as too narrow.", "r²SCAN+U can choose the wrong magnetic order, or give one to a crystal that really has none."], "caution": "Some of these results are doubtful; see the notes after them.", "values": {"gap_slope_with_pressure_meV_per_GPa": null, "gap_slope_with_log_volume_eV": null, "least_direct_gap_slope_with_log_volume_eV": null, "log_moment_slope_with_log_volume": 0.08, "hydrostatic_bulk_modulus_GPa": 88.5}, "structure": {"cell": {"a": 14.935, "b": 8.477, "c": 5.266, "beta": 90.92}, "sites": [["Ba", "2a", 0, 0, 0], ["Ba", "4c", 0.2066, 0.3582, 0.9925], ["Fe", "2a", 0, 0.5645, 0], ["Fe", "2b", 0, 0.3345, 0.5], ["Ge", "4c", 0.1238, 0.6891, 0.4878], ["Ge", "4c", 0.168, 0.0658, 0.5091], ["O", "4c", 0.055, 0.7409, 0.2346], ["O", "4c", 0.0588, 0.413, 0.2224], ["O", "4c", 0.0866, 0.1826, 0.6517], ["O", "4c", 0.1047, 0.5619, 0.737], ["O", "4c", 0.1547, 0.8736, 0.6435], ["O", "4c", 0.1701, 0.0672, 0.1854], ["O", "4c", 0.2286, 0.6285, 0.345]], "relaxed_in": "r²SCAN+U (U = 2.5 eV on Fe)", "starting_structure": "a calculated one from the Alexandria database"}, "ground_state": {"method": "r²SCAN+U", "program": "dft", "energy_above_hull_meV_per_atom": 4, "band_gap_eV": 2.68, "magnetic_order": "ferrimagnetic"}, "notes_on_the_results": {"notes": ["With 2% less and more volume (steps of 0.02 in ln V), and the shape and atoms relaxed, in the same magnetic order, the pressure changes by +1.80 and −1.74 GPa, which is a bulk modulus of 88.5 GPa. Each 1% of volume changes a by 0.26%, b by 0.58% and c by 0.16%, and the angles too.", "The r²SCAN+U gap changes by −86 meV when squeezed and by +54 meV when stretched. Those make no single slope. The squeezed side alone gives a dE/d ln V of 4.29 eV and the stretched side 2.70, and neither counts as a result.", "The least direct gap changes by −97 meV when squeezed and by +82 meV when stretched. Those make no single slope. The squeezed side alone gives a dE/d ln V of 4.85 eV and the stretched side 4.11, and neither counts as a result.", "The integral of the spin density's size, which is 0.41 μB per atom, changes by −0.16% when squeezed and by +0.14% when stretched, so d ln m/d ln V is 0.08.", "The remaining notes are on the crystal's structure and ground state.", "The crystal's relaxation moved far from the starting structure."]}, "run_times": {"this_property": ["r²SCAN+U relaxation in a fixed cell, 9 runs (23 atoms, 120 k-points, spin-polarised): from 53 s (4 steps) to 91 s (6 steps) on 16 vCPUs (AMD EPYC), summing to 11 min.", "r²SCAN+U single point with band energies, 3 runs (23 atoms, 120 k-points, bands at 38 k-points, spin-polarised): 45 to 47 s each on 16 vCPUs (AMD EPYC), summing to 2.3 min.", "Together these used 3.7 vCPU-hours."]}}